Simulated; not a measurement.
{"material": "amorphous Ge₄₂As₇Te₂₉Se₂₂", "nominal_atomic_percent": {"As": 7.0, "Ge": 42.0, "Se": 22.0, "Te": 29.0}, "how_its_cells_were_made": "A learned potential (a NEP) cooled 6 melts of about 100 atoms (starting temperature 1200 K) at 0.7 K/ps, under 0.3 GPa, and another, PET-MAD, annealed them. VASP, in r²SCAN+rVV10 without spin, then relaxed each glass's atoms and volume at 0 K. The melts were cooled under a load, which was chosen to bring six trial glasses near their measured densities. So fast a quench leaves more disorder than a real glass has, and the composition may really crystallise or unmix.", "cell": "Number 5 of 6. One cell's values scatter about the glass's.", "atoms_in_the_cell": {"As": 6, "Ge": 42, "Se": 22, "Te": 29}, "structure": {"method": "A learned potential's quench, last relaxed in r²SCAN+rVV10 by our DFT code.", "cubic_cell_side_angstrom": 14.352, "positions_angstrom": {"As": [[1.55, 7.98, 8.71], [6.01, 11.06, 3.25], [13.12, 5.24, 9.29], [1.27, 3.71, 13.28], [0.2, 0.26, 0.65], [8.88, 10.53, 10.04]], "Ge": [[9.35, 10.02, 3.97], [8.85, 13.94, 1.05], [11.03, 7.84, 6.11], [2.01, 2.44, 2.85], [3.69, 10.23, 3.77], [2.12, 10.92, 2.0], [12.09, 4.12, 11.23], [5.39, 1.9, 11.83], [5.92, 4.56, 2.71], [14.01, 9.66, 9.03], [5.2, 11.47, 7.73], [0.4, 5.74, 0.3], [4.57, 14.28, 4.68], [8.88, 3.73, 4.33], [0.93, 7.68, 4.28], [13.13, 8.96, 6.81], [4.36, 3.23, 6.29], [1.25, 1.66, 5.09], [12.57, 10.25, 11.14], [10.9, 6.47, 14.15], [12.43, 9.34, 1.9], [3.33, 9.77, 0.09], [1.5, 9.59, 12.75], [9.07, 2.09, 12.3], [7.06, 0.78, 3.7], [7.11, 8.73, 9.56], [11.39, 4.28, 4.27], [14.05, 3.49, 5.88], [1.98, 12.12, 10.14], [0.39, 13.41, 11.71], [2.6, 3.23, 9.09], [13.19, 13.41, 8.04], [7.81, 4.24, 12.9], [2.66, 1.21, 0.69], [9.23, 11.05, 7.66], [0.67, 6.38, 10.39], [0.29, 12.67, 2.23], [12.3, 0.39, 3.5], [6.7, 4.13, 6.9], [6.42, 11.92, 0.95], [7.0, 5.4, 10.84], [6.79, 8.43, 14.06]], "Se": [[2.76, 9.89, 10.74], [3.0, 1.18, 6.75], [11.08, 8.85, 14.29], [14.14, 9.89, 4.89], [10.61, 5.92, 11.88], [7.25, 5.52, 4.71], [9.23, 13.99, 3.4], [0.76, 11.64, 8.05], [2.93, 4.91, 7.2], [7.75, 2.83, 2.33], [10.61, 8.94, 10.15], [8.76, 11.64, 0.42], [8.87, 8.96, 6.35], [5.65, 3.45, 13.64], [12.37, 5.11, 0.98], [0.27, 11.57, 13.33], [3.39, 8.06, 4.62], [2.33, 4.87, 11.26], [13.7, 1.97, 2.16], [5.5, 9.08, 7.83], [4.46, 2.8, 3.86], [6.47, 14.35, 0.96]], "Te": [[4.31, 13.23, 9.59], [8.31, 5.97, 0.53], [13.58, 2.38, 12.52], [10.31, 2.59, 10.08], [7.2, 8.78, 2.97], [8.27, 6.49, 8.86], [13.91, 7.74, 12.3], [5.62, 3.47, 9.69], [5.68, 7.61, 11.55], [0.15, 13.6, 4.77], [10.58, 1.17, 14.23], [3.42, 11.91, 5.77], [0.13, 6.66, 6.86], [11.42, 11.92, 6.56], [1.59, 5.0, 2.64], [10.91, 7.74, 3.45], [0.56, 8.62, 1.54], [7.38, 12.62, 6.76], [14.14, 2.94, 8.56], [3.6, 13.5, 2.25], [5.13, 11.2, 13.16], [11.79, 1.96, 5.67], [7.4, 0.24, 11.58], [8.1, 1.94, 6.17], [4.42, 7.48, 0.69], [12.08, 11.93, 2.16], [12.24, 13.01, 10.53], [10.76, 5.29, 6.68], [3.08, 0.82, 11.82]]}}, "density": {"method": "The volume that VASP's r²SCAN+rVV10 gave after the learned potential's quench.", "known_error": "It was about 4% under the measured density in 32 chalcogenide glasses and films.", "g_per_cm3": 5.02}, "thermal_conductivity": {"method": "Calculated by the harmonic theory of Allen and Feldman, in r²SCAN+rVV10 without spin, by our plane-wave PAW DFT code. That relaxed the cell's atoms again at its volume, to 0.003 eV/Å, and found its force constants by perturbation theory, at 300 eV and Γ. They were interpolated to 4×4×4 wavevectors. The long-ranged forces of the Born charges are left out in this cell, where the filled and empty levels at that k-point, which may be a defect's, lie within 0.5 eV, and the levels there are smeared by 0.05 eV. A mode's diffusivity sums its couplings to the others by the heat flux, and we gave that sum's delta function a Gaussian's standard deviation of 0.37 meV, which is four spacings of the lower half of the modes. The modes have Bose–Einstein statistics, and the structure is frozen at every temperature. Anharmonicity, the long free paths of sound waves, any electrons' heat and a film's interfaces are left out.", "known_error": "It usually reads low, and it failed its check on changes. For about 35 chalcogenide glasses and films at room temperature, it gave a median of about 0.75 of the measured value, and 0.6 to 1.15 for eight in ten. Most bulk selenides read about 0.7, as did Ge₂Sb₂Te₅, the best-measured film, while one laboratory's films and two Te-rich glasses mostly read high. It followed the changes among bulk Ge–Ga–Se glasses, but among like tellurides it did worse than assuming none. Other temperatures are unchecked, and many such glasses soften or crystallise below 600 K.", "at_300_k_w_per_m_k": 0.152, "along_x_y_and_z_at_300_k_w_per_m_k": [0.157, 0.144, 0.155], "by_temperature_w_per_m_k": {"100 K": 0.139, "150 K": 0.147, "200 K": 0.15, "250 K": 0.151, "300 K": 0.152, "400 K": 0.153, "500 K": 0.153, "600 K": 0.154}}, "run_times": ["r²SCAN+rVV10 relaxation, perturbation theory and Allen–Feldman sums in our DFT code (99 atoms): 953 s on 16 vCPUs (AMD EPYC)."]}